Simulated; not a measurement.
{"formula": "Ba3IrZn", "space_group": "P2_1/m", "property": "electric field gradients and quadrupole couplings", "method": {"name": "r²SCAN+rVV10", "program": "dft", "known_error": "These runs use's own PAW data, which differ from the ground state's."}, "notes": ["The gradients are for atoms at rest. Vzz is the tensor's principal value of largest size. A coupling is the size of eQVzz/h, for the isotope's tabulated quadrupole moment Q (Stone, IAEA, INDC(NDS)-0833, 2021). A site's number counts its element's sites in the structure's order.", "Spin–orbit coupling is left out, which can move the gradients at and beside Ir. In our tests it moved some heavy elements' by next to nothing, and Bi's in Bi₂Se₃ by over half."], "caution": "Some of these results are doubtful; see the notes after them.", "structure": {"cell": {"a": 7.501, "b": 4.286, "c": 11.833, "beta": 91.89}, "sites": [["Ba", "2e", 0.1726, 0.25, 0.231], ["Ba", "2e", 0.7171, 0.25, 0.1176], ["Ba", "2e", 0.7713, 0.25, 0.4662], ["Ir", "2e", 0.1296, 0.25, 0.7018], ["Zn", "2e", 0.4629, 0.25, 0.7027]], "relaxed_in": "r²SCAN+rVV10", "starting_structure": "a calculated one from the Alexandria database"}, "values": {"sites": {"Ba1": {"Vzz_1e21_V_per_m2": 8.18, "asymmetry": 0.1, "isotope": "137Ba", "quadrupole_coupling_size_MHz": 46.7, "highest_NQR_line_MHz": 23.4}, "Ba2": {"Vzz_1e21_V_per_m2": 9.55, "asymmetry": 0.05, "isotope": "137Ba", "quadrupole_coupling_size_MHz": 54.5, "highest_NQR_line_MHz": 27.3}, "Ba3": {"Vzz_1e21_V_per_m2": -3.75, "asymmetry": 0.67, "isotope": "137Ba", "quadrupole_coupling_size_MHz": 21.4, "highest_NQR_line_MHz": 11.5}, "Ir": {"Vzz_1e21_V_per_m2": -15.0, "asymmetry": 0.25, "Vzz_axis": "at 17° to its shortest bond (to Zn)", "isotope": "191Ir", "quadrupole_coupling_size_MHz": 295, "highest_NQR_line_MHz": 149}, "Zn": {"Vzz_1e21_V_per_m2": -6.8, "asymmetry": 0.07, "isotope": "67Zn", "quadrupole_coupling_size_MHz": 20.1, "highest_NQR_line_MHz": 6.01}}}, "ground_state": {"method": "r²SCAN+rVV10", "program": "dft", "energy_above_hull_meV_per_atom": 64, "magnetic_order": "none", "kind_of_order_is_decided_in_this_method": false}, "notes_on_the_results": {"notes": ["By Löwdin's projections in the DFT code, Ir's d orbitals hold 8.38 electrons, and dxy + dx²−y² − (dxz + dyz)/2 − dz² is +0.03, with z along the axis of Vzz. These counts move charge from anions to cations, so they compare only between sites with like neighbours, and to about 0.03 electron. A positive imbalance makes Vzz more positive, but uneven p orbitals, which aren't counted, often outweigh it.", "The gradient at Ir is less sure than the known error says.", "At Ba1, Ba2, Ba3 and Zn, a coarser mesh of k-points may change the gradient by up to a quarter, or by 0.04 × 10²¹ V/m² where it is small.", "The remaining notes are on the crystal's structure and ground state.", "The crystal's relaxation moved far from the starting structure."]}, "run_times": {"this_property": ["r²SCAN+rVV10 single point with electric field gradients (10 atoms, 1,040 k-points): 89 s on 16 vCPUs (Intel Xeon).", "r²SCAN+rVV10 single point with electric field gradients on a coarser k-mesh as a check (10 atoms, 504 k-points): 3.1 min on 4 vCPUs (Intel Xeon).", "r²SCAN+rVV10 single point (10 atoms, 240 k-points): 22 s on 16 vCPUs (AMD EPYC).", "Together these used 42 vCPU-minutes."]}}